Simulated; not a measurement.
{"formula": "LiTcF6", "space_group": "Fm-3m", "property": "band gap", "method": {"name": "HSE06, without phonons or spin–orbit coupling", "program": "dft", "known_error": "In our one test on a magnet of a 4d or 5d metal HSE06's gap was about 2 eV wider than the measured one, and in 44 magnetic insulators of 3d metals it missed by 0.7 eV on average."}, "notes": ["The least direct gap is taken within one spin.", "The remaining notes are on the crystal's structure and ground state.", "r²SCAN can choose the wrong magnetic order, or give one to a crystal that really has none."], "caution": "The crystal's structure or ground state is in some doubt; see the notes after the results.", "structure": {"cell": {"a": 7.755}, "sites": [["Li", "4a", 0, 0, 0], ["Tc", "4b", 0.5, 0.5, 0.5], ["F", "24e", 0.2585, 0, 0]], "relaxed_in": "r²SCAN", "starting_structure": "a calculated one from the Open Quantum Materials Database"}, "values": {"band_gap_eV": 1.75, "gap_type": "indirect", "valence_top_at": "X", "conduction_bottom_at": "Γ", "least_direct_gap_eV": 2.03, "least_direct_gap_at": "X"}, "ground_state": {"method": "r²SCAN", "program": "dft", "energy_above_hull_meV_per_atom": 14, "band_gap_eV": 0.08, "magnetic_order": "ferromagnetic", "kind_of_order_is_decided_in_this_method": false}, "notes_on_the_results": {"notes": ["Both edges belong to the majority spin.", "The remaining notes are on the crystal's structure and ground state.", "The crystal lies 14 meV per atom above another structure of this formula, one built by analogy with a form of LiRuF₆, in space group R-3.", "The magnetic order is undecided, since the lowest states are too close to rank with confidence.", "A distortion to a lower symmetry strains the crystal by up to 1.0% and shifts atoms by up to 0.01 Å, which is averaged out in the structure that is given."]}, "run_times": {"this_property": ["HSE06 single point with band energies (8 atoms, 4×4×4 k-mesh, bands at 1 k-point, spin-polarised): 13 s on 16 vCPUs (Intel Xeon)."]}}